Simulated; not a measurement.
{"formula": "BaRhGe3", "space_group": "I4mm", "property": "surface energy and work function", "of": {"face": "(1 0 1)", "terminations": ["half a plane of Ba, with Ge at 1.03 Å and Rh at 1.45 Å beneath it as cut", "half a plane of Ba, with Ge at 1.05 Å and Ge at 1.69 Å beneath it as cut"]}, "method": {"name": "r²SCAN on a slab", "program": "dft", "known_error": "In our r²SCAN tests, work functions were 0.2 eV too low on average and up to 0.7 (37 faces of 16 crystals), and five elements' mean surface energies within 21% of measurement; compounds' are untested."}, "notes": ["The surface stress is rough: in our test on one face of a metal, it went from 0.8 to 1.9 N/m with the mesh and the thickness.", "The cut leaves half of one plane on each side, and a face that ends in a whole plane can have very different values.", "The cut breaks 23.5 Ba–Ge (3.35 to 3.45 Å), 9.8 Ba–Rh (3.56 to 3.60 Å), 3.9 Ge–Ge (2.77 Å) and 3.9 Rh–Ge (2.50 Å) bonds per nm², for the two new faces together.", "The slab's two sides differ, so its energy and stress are their means, and any pair of numbers is in the order of the terminations.", "The slab is bare and stoichiometric. A learned potential (PET-OMat) chose its cut and starting positions, from which r²SCAN relaxed it, with its middle held. A reconstruction may have been missed, and no other thickness was tried."], "structure": {"cell": {"a": 4.54, "c": 10.292}, "sites": [["Ba", "2a", 0, 0, 0], ["Rh", "2a", 0, 0, 0.3497], ["Ge", "2a", 0, 0, 0.5938], ["Ge", "4b", 0, 0.5, 0.2481]], "relaxed_in": "r²SCAN", "starting_structure": "a calculated one from the Materials Project", "slab": {"atoms": 40, "thickness_A": 16.6, "surface_cell": {"a": 6.07, "b": 8.83, "gamma": 107.6}}}, "values": {"mean_surface_energy_J_per_m2": 0.94, "work_function_eV": [2.54, 2.45], "mean_tensile_surface_stress_averaged_over_directions_N_per_m": 1.8, "outer_atoms_move_out_from_slab_middle_A": [{"Ba": -0.07}, {"Ba": -0.1}]}, "ground_state": {"method": "r²SCAN", "program": "dft", "energy_above_hull_meV_per_atom": 11, "magnetic_order": "none"}, "notes_on_the_results": {"notes": ["Another cut of this face gives 0.99 J/m², as the mean of its two sides."]}, "run_times": {"this_property": ["The learned potential PET-OMat, first guess at the structure, which DFT may not use (5 atoms): 8 s on 4 vCPUs (Intel Xeon).", "The learned potential PET-OMat, screening and relaxations of candidate slabs, 3 runs (at most 112 atoms): from 27 s (1 face) to 3.6 min (12 faces) on 16 vCPUs, summing to 4.8 min.", "r²SCAN relaxation in a fixed cell, 5 runs (cell with vacuum): from 21 s (15 atoms, 64 k-points, 5 steps) to 2.4 min (40 atoms, 30 k-points, 5 steps) on 16 vCPUs (AMD EPYC), summing to 5.3 min.", "r²SCAN single point, 7 runs: from 26 s (10 atoms, 1,053 k-points) to 4.8 min (40 atoms, 63 k-points, cell with vacuum) on 16 vCPUs, summing to 9.5 min.", "r²SCAN single point, 3 runs: from 46 s (15 atoms, 144 k-points, cell with vacuum) to 71 s (5 atoms, 2,304 k-points) on 4 vCPUs (AMD EPYC), summing to 2.9 min.", "Together these used 5.5 vCPU-hours.", "These runs were for 5 cuts of its faces together."]}}